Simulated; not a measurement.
{"formula": "Sr3Cr2O8", "space_group": "C2", "property": "the electronic and static permittivities, Born charges and optical vibrations at Γ", "method": {"name": "the dielectric response, starting from the crystal as relaxed in B3LYP", "program": "our DFT code", "as_run": ["Our DFT code calculated the response to a field and the vibrations at Γ by perturbation theory in B3LYP, for the relaxed crystal, in its magnetic order. The force constants come from a coarser k-mesh than usual, on which soft polar vibrations come out too soft."], "in_general": "Perturbation theory gives the electronic permittivity and, except in most magnets, the Born charges. Where it can't take the ground state's functional, another stands in. Harmonic vibrations give the ions' part. Against measurements, r²SCAN's electronic permittivity was typically 5% off (HSE06's 2%), at worst 31% high or 66% low, and the top frequency 3%. Across 120 crystals, r²SCAN's static permittivity was typically 4% off below 20, and 21% above. Our DFT code gives the electrons' response and force constants. A repeat uses VASP. Our own scripts take slopes where runs give only forces or Berry phases, impose symmetry and sum rules, find the modes, and apply Gonze and Lee's formulas."}, "notes": ["Our DFT code calculated the response to a field and the vibrations at Γ by perturbation theory in B3LYP, for the relaxed crystal, in its magnetic order. The force constants come from a coarser k-mesh than usual, on which soft polar vibrations come out too soft."], "caution": "Some of these results are doubtful; see the notes after them.", "values": {"electronic_permittivity": null, "static_permittivity": null, "refractive_index": null, "birefringence": null, "lowest_optical_vibration_at_Γ_in_cm⁻¹": null, "highest_vibration_at_Γ_without_the_longitudinal_shift_in_cm⁻¹": null, "highest_vibration_at_Γ_with_the_longitudinal_shift_in_cm⁻¹": null}, "structure": {"cell": {"a": 9.813, "b": 5.639, "c": 7.477, "beta": 115.76}, "sites": [["Sr", "2a", 0, 0, 0], ["Sr", "4c", 0.2023, 0.9611, 0.6085], ["Cr", "4c", 0.0942, 0.4632, 0.7835], ["O", "4c", 0.0079, 0.7166, 0.2952], ["O", "4c", 0.023, 0.2259, 0.3116], ["O", "4c", 0.1731, 0.4219, 0.0293], ["O", "4c", 0.2304, 0.4617, 0.6996]], "relaxed_in": "B3LYP", "starting_structure": "a measured one from the Crystallography Open Database"}, "notes_on_the_results": {"notes": ["This tool's values are printed only as calculated, and are too unsure to count as results. It has a soft vibration that may be polar, which may need a finer k-mesh than is used for a cell of this size.", "Electronic permittivity ε∞, with the ions held: 3.59 along b, and from 3.58 to 3.65 in the plane of a and c, with a mean of 3.60. Well below the gap and above the vibrations, the mean gives a refractive index of 1.899, and the birefringence is 0.018.", "Born charges in e, as means over directions, with their range over an element's sites: Sr +2.55 to +2.89, Cr +3.55, O −1.99 to −1.84.", "The static permittivity is too unsure to count as a result. A vibration at Γ is imaginary, at 68i cm⁻¹, so in B3LYP the crystal would distort, unless zero-point motion or heat holds it. The ions' response holds only at a minimum. Moving the atoms along the vibration at 68i cm⁻¹ would lower the space group to P1. From the electrons and the real vibrations alone, the static permittivity would be 30.6 along b, and from 11.1 to 40.8 in the plane of a and c, with a mean of 27.5.", "Optical vibrations at Γ, without the longitudinal shift, run from 68i to 893 cm⁻¹, and number 36. The lowest one's kinetic energy is 100% O, and the highest one's 85% O and 14% Cr. With the field that a long polar wave brings, the highest frequency in any direction is 958 cm⁻¹, and that vibration's kinetic energy is 74% O and 25% Cr.", "By site, the lowest vibration's kinetic energy is 38% O2, 32% O4 and 29% O1."], "on_the_method": {"caveats": ["This tool's values are printed only as calculated, and are too unsure to count as results. It has a soft vibration that may be polar, which may need a finer k-mesh than is used for a cell of this size.", "The static permittivity is too unsure to count as a result. A vibration at Γ is imaginary, at 68i cm⁻¹, so in B3LYP the crystal would distort, unless zero-point motion or heat holds it."]}}, "run_times": {"this_calculation": ["Our DFT code, B3LYP DFPT Γ-point phonons with their ground state (13 atoms, 3×3×3 k-mesh, spin-polarised): 96 min on 16 vCPUs (Intel Xeon).", "Our DFT code, B3LYP single point (13 atoms, 48 k-points, spin-polarised): 6.9 min on 16 vCPUs (Intel Xeon).", "Our DFT code, B3LYP DFPT permittivity and Born charges with their ground state (13 atoms, 48 k-points, spin-polarised): 7.4 min on 32 vCPUs (AMD EPYC).", "Together these used 31 vCPU-hours."]}}